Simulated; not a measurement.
{"formula": "Rb3CdB5O10", "space_group": "P2_1/c", "property": "orbital make-up of the electronic states", "method": {"name": "r²SCAN, with Löwdin's projections of the states", "program": "our DFT code", "known_error": "In our tests on 61 crystals, our DFT code and VASP agreed within 0.05 eV on a centre and 1 point on a share nine times in ten, but another choice of orbitals often changes a share by 10 to 60% of itself, and typically moves a centre by 0.1 eV, or by 0.3 for an early metal's d and 0.7 for a metal's p."}, "notes": ["Our DFT code projects the states on free atoms' orbitals, made orthogonal by Löwdin's method, and our own script averages over energy, so counts and shares are approximate.", "A shell's centre is the mean energy of the middle 80% of its filled states, over all its element's atoms, and its marks are the means around their 10% and 90% points. Its count includes its share of the bonds, so a formally empty shell has one too.", "What a shell has below the lowest energy that is counted, as in the 2s bands of N, O and F, is left out, so its count can be short.", "In our tests against measurement (in arXiv:1505.05245 and arXiv:2007.11150), r²SCAN put the d states of Zn and Cd 1.6 to 3.2 eV too high.", "Energies are from the valence-band top, and states are counted down to −12 eV, or −17 for Rb 4p and Cd 4d. A shell may have gaps between its marks, so its centre is a mean and needn't be a level. Weight in a distant band can pull a mark far out, and the centre too.", "The shares of the highest filled and the lowest empty state are means over any states that are degenerate with them. Those within 0.3 eV can differ, since a flatter band nearby can outweigh that state.", "These states are calculated without spin–orbit coupling, which would split Rb 4p.", "The remaining notes are on the crystal's structure and ground state.", "The gap in r²SCAN is typically 20 to 30% too narrow, by our tests."], "caution": "Some of these results are doubtful; see the notes after them.", "structure": {"cell": {"a": 7.958, "b": 20.168, "c": 8.374, "beta": 121.59}, "sites": [["Rb", "4e", 0.1649, 0.079, 0.0111], ["Rb", "4e", 0.185, 0.0634, 0.4716], ["Rb", "4e", 0.2183, 0.7456, 0.202], ["Cd", "4e", 0.3335, 0.6068, 0.0076], ["B", "4e", 0.1101, 0.1904, 0.7121], ["B", "4e", 0.3173, 0.5801, 0.3575], ["B", "4e", 0.3204, 0.5772, 0.6535], ["B", "4e", 0.35, 0.2183, 0.3303], ["B", "4e", 0.4725, 0.1627, 0.8854], ["O", "4e", 0.0762, 0.671, 0.8655], ["O", "4e", 0.1534, 0.2413, 0.2331], ["O", "4e", 0.2511, 0.553, 0.471], ["O", "4e", 0.2518, 0.5541, 0.1875], ["O", "4e", 0.2707, 0.5449, 0.7633], ["O", "4e", 0.2626, 0.1457, 0.7753], ["O", "4e", 0.3805, 0.1528, 0.3474], ["O", "4e", 0.4305, 0.6345, 0.7088], ["O", "4e", 0.4424, 0.6337, 0.4257], ["O", "4e", 0.5005, 0.7351, 0.5982]], "relaxed_in": "r²SCAN", "starting_structure": "a calculated one from the Materials Project"}, "values": {"filled_shells": {"Rb 4p": {"electrons_per_atom": 6.0, "centre_eV": -8.78, "lower_mark_eV": -9.0, "upper_mark_eV": -8.3}, "Cd 4d": {"electrons_per_atom": 9.9, "centre_eV": -6.0, "lower_mark_eV": -6.6, "upper_mark_eV": -4.0}, "B 2p": {"electrons_per_atom": 1.1, "centre_eV": -4.67, "lower_mark_eV": -7.3, "upper_mark_eV": -2.0}, "O 2p": {"electrons_per_atom": 5.0, "centre_eV": -2.64, "lower_mark_eV": -7.0, "upper_mark_eV": -0.5}}, "shares_within_0.3_eV_of_the_valence_band_top_percent": {"O 2p": 93, "Cd 4d": 3, "B 2p": 1, "the rest": 3}, "shares_within_0.3_eV_of_the_conduction_band_bottom_percent": {"O 2p": 6, "B 2p": 1, "the rest": 92}, "shares_of_the_highest_filled_state_percent": {"O 2p": 92, "Cd 4d": 4, "B 2p": 1, "the rest": 3}, "shares_of_the_lowest_empty_state_percent": {"O 2p": 5, "B 2p": 1, "the rest": 95}}, "ground_state": {"method": "r²SCAN", "program": "our DFT code", "energy_above_hull_meV_per_atom": 0, "magnetic_order": "none"}, "notes_on_the_results": {"notes": ["The highest energy at which Rb 4p holds most of the states is −8.41 eV, with no empty range between that and the next filled states.", "The rest of the states lies in shells that aren't named, such as most elements' outer s, or in no orbital, as between the atoms. At the conduction-band bottom it is so large that the named shells are a poor description. Most metals' empty p shells aren't projected on, so their neighbours' counts and shares take in part of that weight."]}, "run_times": {"this_property": ["Our DFT code, r²SCAN single point with density of states (76 atoms, 48 k-points, 192-point k-mesh for the density of states): 7.8 min on 16 vCPUs (AMD EPYC)."]}}